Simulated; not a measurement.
{"formula": "Hg3MnBr8", "space_group": "R-3m", "property": "altermagnetism and spin splitting", "method": {"name": "r²SCAN+U+rVV10 (U = 1.7 eV on Mn)", "program": "dft", "known_error": "Its classing of a given order agreed with a second analysis for all 137 antiferromagnets in our tests, so it is as sure as the calculated order and structure."}, "notes": ["The values leave out spin–orbit coupling.", "The remaining notes are on the crystal's structure and ground state.", "In our tests on five chlorides and bromides, the gap in r²SCAN with a U was up to 1.5 eV too narrow.", "r²SCAN+U+rVV10 can choose the wrong magnetic order, or give one to a crystal that really has none."], "structure": {"cell": {"a": 7.995, "c": 18.806}, "sites": [["Hg", "9d", 0.5, 0, 0.5], ["Mn", "3b", 0, 0, 0.5], ["Br", "6c", 0, 0, 0.2512], ["Br", "18h", 0.1603, 0.8397, 0.5832]], "relaxed_in": "r²SCAN+U+rVV10 (U = 1.7 eV on Mn)", "starting_structure": "a calculated one from the Alexandria database"}, "values": {"is_altermagnet": false, "largest_spin_moment_within_a_sphere_μB": 4.58}, "ground_state": {"method": "r²SCAN+U+rVV10", "program": "dft", "energy_above_hull_meV_per_atom": 20, "magnetic_order": "antiferromagnetic"}, "notes_on_the_results": {"notes": ["In the calculated order, spins are opposed in 2/3 of the Mn–Mn pairs at 7.78 Å and in 2/3 at 7.99 Å. The real crystal's pattern can be another.", "It isn't an altermagnet, since a translation takes one spin's atoms to the other's, which makes the two spins' bands the same at every k-point. None of the orders that were searched is one.", "The remaining notes are on the crystal's structure and ground state.", "The spins lie 7.8 Å or more apart and hardly couple, so they would be paramagnetic at all but the lowest temperatures."]}}